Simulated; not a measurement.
{"formula": "LiAl3", "space_group": "Pm-3m", "property": "the elastic constants, and the bulk, shear and Young's moduli, in a hybrid", "method": {"name": "small strains in a hybrid, starting from the crystal as relaxed in PBE0", "program": "dft", "run_in": "PBE0", "as_run": ["The DFT code strained the relaxed crystal in PBE0. Its stresses are corrected for a coarse k-mesh by runs of r²SCAN. r²SCAN has next to no gap there, so that correction is rough. With unscreened exchange a metal's shear constants may be further off."], "in_general": "The crystal is strained slightly along each independent direction, in the hybrid that relaxed it and its own magnetic order. Each cell's atoms are relaxed on a coarse k-mesh, and r²SCAN's change of stress on a fine one corrects for that, except in a magnetic or correlated insulator, or where a strain nearly closes r²SCAN's gap. The moduli are Hill's means at 0 K. The DFT code relaxes the crystal and each strained cell's atoms, and gives the stresses. Our own scripts combine them and fit the constants.", "caveats": ["Those differ slightly, which adds to the error of any difference between the runs, and can by itself fail a check."]}, "caution": "Some of these results are doubtful; see the notes after them.", "values": {"bulk_modulus_in_GPa": 69, "shear_modulus_in_GPa": 41, "Young's_modulus_in_GPa": 102}, "structure": {"cell": {"a": 4.013}, "sites": [["Li", "1a", 0, 0, 0], ["Al", "3c", 0, 0.5, 0.5]], "relaxed_in": "PBE0", "starting_structure": "a calculated one from the Materials Project"}, "notes_on_the_results": {"notes": ["The DFT code strained the relaxed crystal in PBE0. Its stresses are corrected for a coarse k-mesh by runs of r²SCAN. r²SCAN has next to no gap there, so that correction is rough. With unscreened exchange a metal's shear constants may be further off.", "Elastic constants in GPa (atoms relaxed under strains of about 2%): C₁₁ = 151, C₁₂ = 28.3, C₄₄ = 30.9.", "A polycrystal, by Hill's mean: bulk modulus 69.2 GPa, shear modulus 40.9 GPa, Young's modulus 102 GPa, Poisson's ratio 0.25.", "With 686 k-points on the coarse mesh in place of 500, the bulk and shear moduli are 68.8 and 52.7 GPa, and single strains' stiffnesses move by up to 47%.", "Held at the hybrid's lattice and not its own, and with its atoms relaxed, r²SCAN gives a bulk modulus of 67.1 GPa and a shear modulus of 48.6 GPa."], "on_the_method": {"caveats": ["With 686 k-points on the coarse mesh in place of 500, the bulk and shear moduli are 68.8 and 52.7 GPa, and single strains' stiffnesses move by up to 47%."]}}, "run_times": {"this_calculation": ["r²SCAN relaxation in a fixed cell for the elastic constants, 3 runs (4 atoms, 18×18×18 k-mesh, 1 step): 2 to 15 s each on 16 vCPUs, summing to 24 s.", "PBE0 relaxation in a fixed cell for the elastic constants, 2 runs (4 atoms, 500 k-points, 1 step): 40 to 43 s each on 16 vCPUs.", "r²SCAN single point for the elastic constants, 4 runs (4 atoms): from 3 s (500 k-points) to 4 s (686 k-points) on 4 vCPUs (AMD EPYC), summing to 15 s.", "r²SCAN single point for the elastic constants, 2 runs (4 atoms, 18×18×18 k-mesh): 3 to 8 s each on 16 vCPUs.", "PBE0 single point for the elastic constants, 2 runs (4 atoms, 686 k-points): 36 to 60 s each on 16 vCPUs (Intel Xeon).", "Together these used 58 vCPU-minutes."]}}